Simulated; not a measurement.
{"formula": "Cs3LaDy2Se6", "space_group": "C2/m", "property": "refractive index and optical absorption", "method": {"name": "r²SCAN+rVV10 by independent particles, moved to HSE06's gap, without excitons, local fields, phonons or spin–orbit coupling", "program": "our DFT code", "known_error": "We have no test with 4f electrons held in the core, and in our tests on 54 other crystals with direct gaps over 1.2 eV, it missed the refractive index measured below the gap by 3% on average."}, "notes": ["The 4f electrons of Dy are held in the core, so every transition from or to them is missing, and the real crystal can absorb light below these onsets. r²SCAN+rVV10 misplaces the f levels of La, so the transitions from or to them are unreliable.", "The onsets share the error of HSE06's gap. In our tests on six semiconductors with 4f electrons in the core, HSE06's gap was narrower than the measured one, mostly an edge of absorption, by 0.35 eV on average and by up to 0.6.", "Coordinates of k are in the reciprocal axes of the conventional cell.", "The remaining notes are on the crystal's structure and ground state.", "Dy is calculated as trivalent, with its 4f electrons held in the core, so their moment and levels are left out. Its PAW file is pslibrary's, regenerated with an added f projector that was set by agreement with VASP.", "The gap in r²SCAN+rVV10 is usually too narrow, but the 4f levels that are left out, above all Pr's and Tb's, can really lie inside a wide gap, and make the real one narrower still."], "structure": {"cell": {"a": 7.424, "b": 12.855, "c": 8.68, "beta": 106.57}, "sites": [["Cs", "2a", 0, 0, 0], ["Cs", "4g", 0, 0.3362, 0], ["La", "2d", 0, 0.5, 0.5], ["Dy", "4h", 0, 0.167, 0.5], ["Se", "4i", 0.2165, 0, 0.6876], ["Se", "8j", 0.2361, 0.327, 0.689]], "relaxed_in": "r²SCAN+rVV10", "starting_structure": "a calculated one from the Alexandria database"}, "values": {"refractive_index_at_long_wavelengths": 2.27, "electronic_permittivity": 5.14, "refractive_index_at_589_nm": 2.41, "refractive_index_at_589_nm_by_polarisation": {"perpendicular to the ab plane": 2.34, "along b": 2.44, "along a": 2.44}, "birefringence_at_long_wavelengths": 0.076, "birefringence_at_589_nm": 0.105, "abbe_number": 11, "onset_of_direct_absorption_at_1_per_μm_eV": 3.23, "onset_above_band_gap_eV": 0.55, "onset_of_direct_absorption_at_10_per_μm_eV": 3.37, "direct_absorption_at_589_nm_per_μm": 0, "efficiency_of_an_ideal_solar_cell_0.5_μm_thick_by_direct_absorption_percent": 2.3}, "ground_state": {"method": "r²SCAN+rVV10", "program": "our DFT code", "energy_above_hull_meV_per_atom": 8, "magnetic_order_without_4f_moments": "none"}, "notes_on_the_results": {"notes": ["Every transition is moved up by 0.50 eV, which makes the least direct gap 3.05 eV, as in HSE06. The band gap in HSE06 is 2.69 eV, and without phonons nothing is absorbed between the two.", "The transition across r²SCAN+rVV10's least direct gap, at a point near k = (0.5, 0.39, −0.5), is weak: its Kane energy 2|p|²/m is 0.03 eV, as a mean over polarisations. The first transition at that point whose mean Kane energy is 1 eV or more lies 0.24 eV higher.", "The polarisations' onsets lie close together: their spread, from where one reaches 1 per μm to where all do, is 0.02 eV.", "Up to 10 eV, the mean ε₂, smoothed by 0.1 eV, has peaks of 6.0 at 4.0 eV and 8.7 at 7.1 eV.", "Sunlight (AM1.5G) offers 4.1 mA/cm² above the band gap of 2.69 eV, of which a film 500 nm thick on a mirror, with no reflection at its front, absorbs 1.1 by direct transitions. With only the radiative loss of a perfect absorber with that gap, a film's efficiency would be 2.3%. With so indirect a gap a real film also absorbs with a phonon's help, as silicon does, and could be far more efficient."]}, "run_times": {"this_property": ["Our DFT code, HSE06 single point with band energies (12 atoms, 3×3×3 k-mesh, bands at 7 k-points): 2.2 min on 16 vCPUs (AMD EPYC).", "Our DFT code, r²SCAN+rVV10 single point with independent-particle optics (12 atoms, 48 k-points, 169 bands, k·p interpolation between the k-points): 2.7 min on 4 vCPUs (Intel Xeon).", "Our DFT code, r²SCAN+rVV10 single point with independent-particle optics (12 atoms, 48 k-points, 1 k-point for the optics, 51 empty bands): 71 s on 4 vCPUs (Intel Xeon).", "Together these used 51 vCPU-minutes."]}}